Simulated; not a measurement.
{"formula": "Mn2VSe6", "space_group": "C2/m", "property": "orbital make-up of the electronic states", "method": {"name": "r²SCAN+rVV10, with Löwdin's projections of the states", "program": "our DFT code", "known_error": "In our tests on 61 crystals, our DFT code and VASP agreed within 0.05 eV on a centre and 1 point on a share nine times in ten, but another choice of orbitals often changes a share by 10 to 60% of itself, and typically moves a centre by 0.1 eV, or by 0.3 for an early metal's d and 0.7 for a metal's p."}, "notes": ["Our DFT code projects the states on free atoms' orbitals, made orthogonal by Löwdin's method, and our own script averages over energy, so counts and shares are approximate.", "A shell's centre is the mean energy of the middle 80% of its filled states, over all its element's atoms, and its marks are the means around their 10% and 90% points. Its count includes its share of the bonds, so a formally empty shell has one too.", "Energies are from the Fermi level, and states are counted down to −12 eV, or −17 for V 3d and Se 4p. A shell may have gaps between its marks, so its centre is a mean and needn't be a level. Weight in a distant band can pull a mark far out, and the centre too.", "Densities of states are of both spins, and are converged to about 5%, except beside narrow peaks and in dips. Those at the Fermi level are averaged over about 0.1 eV, so beside a steep edge they take in its tail.", "The rest of the states lies in shells that aren't named, such as most elements' outer s, or in no orbital, as between the atoms. Most metals' empty p shells aren't projected on, so their neighbours' counts and shares take in part of that weight.", "These states are calculated without spin–orbit coupling, which would split Se 4p.", "The remaining notes are on the crystal's structure and ground state.", "Without a U, r²SCAN+rVV10 can turn an insulating sulfide or selenide with moments into a metal, as r²SCAN did GaV₄S₈ in our tests, though most such metals had no gap in HSE06 either.", "r²SCAN+rVV10 can give a metal moments that are too large, or that the real one lacks, and can choose the wrong order."], "values": {"filled_shells": {"Mn 3d": {"electrons_per_atom": 5.3, "centre_eV": -3.47, "lower_mark_eV": -4.9, "upper_mark_eV": -2.0}, "V 3d": {"electrons_per_atom": 3.7, "centre_eV": -1.98, "lower_mark_eV": -5.2, "upper_mark_eV": -0.2}, "Se 4p": {"electrons_per_atom": 4.5, "centre_eV": -3.01, "lower_mark_eV": -5.0, "upper_mark_eV": -1.0}}, "states_at_the_fermi_level_per_eV_per_atom": 0.34, "mean_states_per_eV_per_atom_in_ranges_from_the_fermi_level": {"−1.5 to 0 eV": 0.51, "−0.3 to 0 eV": 0.48, "0 to 0.3 eV": 0.24, "0 to 1.5 eV": 0.57}, "shares_at_the_fermi_level_percent": {"Se 4p": 53, "V 3d": 38, "Mn 3d": 6, "the rest": 3}, "states_at_the_fermi_level_per_eV_per_atom_of_its_element": {"Mn 3d": 0.096, "V 3d": 1.17, "Se 4p": 0.27}}, "structure": {"cell": {"a": 15.68, "b": 3.463, "c": 7.365, "beta": 105.65}, "sites": [["Mn", "4i", 0.3333, 0, 0.6673], ["V", "2a", 0, 0, 0], ["Se", "4i", 0.167, 0, 0.094], ["Se", "4i", 0.1689, 0, 0.5731], ["Se", "4i", 0.4974, 0, 0.752]], "relaxed_in": "r²SCAN+rVV10", "starting_structure": "a calculated one from the Alexandria database"}, "ground_state": {"method": "r²SCAN+rVV10", "program": "our DFT code", "energy_above_hull_meV_per_atom": 17, "magnetic_order": "ferromagnetic"}, "notes_on_the_results": {"notes": ["Within 1.5 eV of the Fermi level the density of states, per eV and atom and averaged over about 0.1 eV, is highest (0.99) at +1.30 eV. Within 1.5 eV of the Fermi level it is lowest (0.17) at +0.30 eV."]}, "run_times": {"this_property": ["Our DFT code, r²SCAN+rVV10 single point with density of states (9 atoms, 605 k-points, 3,610-point k-mesh for the density of states, spin-polarised): 3.0 min on 16 vCPUs (AMD EPYC)."]}}